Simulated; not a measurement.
{"material": "amorphous SiO₂/largely crystalline HfO₂ with an oxide layer of 75% Nb and 25% Ac", "family": "dipole layers between amorphous silica and largely crystalline hafnia", "design": {"dopant": "Ac", "codopant": "Nb", "share": 75}, "added_cations_1e14_per_cm2": {"Ac": 1.81, "Nb": 5.44}, "method": "Learned potentials made this structure. NEP89 quenched the two films, and PET-MAD relaxed them, and then, with every mass set to 25 u, melted the middle of the stack at 5000 K, held it at 3200 K for 4.5 ps, cooled it to 1400 K in 9 ps and then to 100 K, and relaxed it. r²SCAN at 500 eV (PAW, Γ point, dipole correction) then relaxed it for up to 12 steps, towards 0.12 eV/Å. Atoms tagged 0 stayed where the potentials put them, and those tagged 2 moved as one body. The undoped stacks' and crystalline oxides' values were calculated beforehand in the DFT code, with the same PAW files. A threshold shift is the vacuum step of a blank, which is the same stack with a layer of HfO₂, less this stack's.", "check_against_measurements": "This method missed its check: for six elements, differences between mean shifts were 0.32 V off, where 0.25 was allowed and predicting no change gives 0.44. That supports a large change's direction, and not its size. The other quantities are unchecked. No measured shift was compared for Ac. No measured shift was compared for Nb.", "limits": "There is no silicon channel, gate metal or fixed charge, and the layer was put at the interface by hand. The potentials have no explicit long-range electrostatics. PET-MAD's energies favour large dipoles more than r²SCAN's do, so it probably exaggerates differences between layers. The slab's free faces can set its gap. The melt's height is fixed by an assumed volume for each oxide, which the added thickness mostly repeats.", "note": "This is one small glass. Its step scatters from glass to glass by 0.6 to 1.2 V, depending on the layer, so only the mean of many is a prediction. A state's shares are as the DFT code divides it among the atoms, and another division would give other shares.", "zero_of_the_shifts": "The blank only adds HfO₂ to HfO₂, which should shift nothing, yet its vacuum step lies 0.26 ± 0.05 V from that of the stack with no layer, for an unknown cause. So the zero of these shifts is unsure by about that much, and those from the blank were mostly more negative than the measured ones. This layer's mean shift is negative from the blank and positive from the stack with no layer, so the calculation doesn't show which way it moves a threshold.", "threshold_shift_of_all_cells_V": {"mean": -0.181, "standard_error": 0.074, "cells": 128, "mean_from_the_stack_with_no_layer": 0.084}, "r2SCAN": {"vacuum_step_hafnia_less_silica_eV": 0.305, "slab_gap_eV": 2.608, "highest_filled_state_shares": {"O": 0.96, "Si": 0.0, "Hf": 0.04, "Nb": 0.0, "Ac": 0.0}, "lowest_empty_state_shares": {"O": 0.3, "Si": 0.02, "Hf": 0.0, "Nb": 0.68, "Ac": 0.0}, "threshold_shift_V": -1.451, "largest_force_left_eV_per_angstrom": 0.077, "dopants": {"Ac": {"effective_coordination_number": 5.71, "oxygen_bond_angstrom": 2.594, "share_of_its_oxygens_on_Si": 0.21, "share_of_its_oxygens_on_Hf": 0.79}, "Nb": {"effective_coordination_number": 4.71, "oxygen_bond_angstrom": 1.925, "share_of_its_oxygens_on_Si": 0.36, "share_of_its_oxygens_on_Hf": 0.46}}, "Si_O_Si_bridges": 40, "oxygens_on_one_Si": 15, "O_O_bonds": 0}, "structure_from_the_learned_potentials": {"cell_angstrom": [10.5, 10.5, 30.0], "elements": "O O O O O O O O O Si O O Si Si O Si Si Si O O O O O O O Si O O O O O Si O O O O O O O O O O Si Si Si O Si O O O Si O O O Si Si O O Si Si Si O Si O Si Si O O Si O Si Si O Hf O O Hf Hf Hf O O Hf Hf O O O O Hf O O O O Hf Hf Hf Hf Hf O O O O Hf Hf O O O Hf O Hf O O O Hf Hf O O Hf O O Hf O Hf O O O Hf Hf O O O O O O Hf O O O O O O O O O O O O O O O O O Nb O O O O Nb O Nb O O O Ac Nb Nb O Ac Nb O O", "tags": "01101110110101000101001000100111001000011100110111111101000100000100111121112212122111121122111111222112222212221121222222121221111122122212111111111111111111111111111111", "positions_angstrom": [[2.528, 2.356, 7.855], [3.835, 6.543, 14.678], [9.875, 10.495, 10.569], [9.384, 2.866, 5.582], [4.438, 3.65, 12.661], [2.808, 5.619, 12.47], [1.487, 8.206, 16.192], [5.701, 1.542, 8.24], [4.252, 2.733, 16.265], [2.253, 8.825, 9.43], [9.777, 0.232, 5.852], [1.511, 8.846, 10.882], [1.121, 2.605, 8.629], [0.75, 2.216, 11.614], [4.651, 5.591, 5.312], [5.046, 5.304, 8.466], [5.757, 1.38, 6.627], [0.037, 0.059, 9.149], [10.267, 6.33, 7.668], [8.792, 10.187, 12.709], [6.161, 8.542, 7.97], [0.676, 4.146, 8.472], [9.742, 4.292, 16.211], [8.3, 8.687, 6.3], [2.06, 7.514, 8.453], [2.782, 2.344, 6.236], [5.187, 1.852, 10.887], [6.246, 7.569, 5.527], [6.214, 5.723, 7.435], [0.924, 0.854, 12.42], [1.512, 10.11, 8.681], [3.286, 6.946, 13.228], [2.756, 3.814, 5.548], [6.211, 10.37, 6.153], [7.526, 2.804, 10.099], [10.495, 1.789, 7.787], [9.468, 9.701, 8.306], [2.093, 6.323, 6.143], [4.251, 1.66, 6.014], [3.85, 9.067, 9.378], [1.027, 1.809, 10.001], [6.091, 8.663, 10.579], [6.706, 8.83, 6.473], [8.045, 3.649, 6.168], [4.69, 6.6, 16.051], [8.122, 7.412, 20.112], [3.29, 5.213, 6.131], [6.19, 6.196, 15.662], [9.768, 2.867, 11.539], [4.865, 6.638, 9.371], [5.114, 2.168, 12.519], [5.416, 4.002, 9.328], [6.867, 7.32, 12.639], [1.879, 3.301, 11.904], [1.117, 7.121, 7.182], [8.578, 3.762, 10.901], [1.428, 1.684, 5.587], [7.371, 4.934, 5.34], [9.78, 4.975, 8.434], [2.876, 4.063, 12.967], [6.162, 5.963, 5.829], [6.855, 2.518, 6.192], [9.676, 9.382, 6.736], [8.59, 4.231, 7.608], [10.389, 1.69, 6.156], [5.244, 8.223, 9.276], [3.717, 4.89, 7.661], [0.492, 8.458, 6.49], [5.789, 8.466, 12.157], [9.21, 4.962, 9.939], [5.955, 2.498, 9.606], [1.628, 8.87, 14.731], [3.577, 9.079, 24.688], [5.416, 3.311, 20.755], [10.333, 2.37, 20.249], [10.295, 1.746, 17.268], [1.828, 2.678, 24.258], [1.829, 7.927, 24.255], [8.099, 5.705, 16.077], [7.08, 6.638, 24.624], [3.428, 7.652, 20.939], [3.577, 5.263, 23.157], [5.328, 7.926, 24.256], [1.816, 9.988, 19.004], [7.854, 9.621, 15.299], [2.88, 9.89, 15.028], [7.174, 2.46, 20.8], [0.082, 0.013, 23.157], [0.272, 7.784, 20.571], [3.542, 2.443, 20.82], [0.076, 3.829, 24.681], [5.327, 9.393, 22.868], [3.542, 0.941, 19.387], [5.174, 8.781, 20.678], [3.665, 6.077, 19.323], [5.822, 3.029, 17.486], [0.19, 0.839, 19.088], [9.063, 10.054, 18.92], [0.079, 6.639, 24.624], [3.579, 1.389, 24.63], [1.829, 4.142, 22.866], [2.957, 8.999, 17.323], [8.95, 9.027, 20.665], [8.83, 9.397, 22.864], [1.83, 1.416, 22.676], [8.831, 6.668, 22.67], [8.828, 2.676, 24.25], [0.079, 9.08, 24.682], [8.791, 3.611, 20.683], [7.075, 3.827, 24.677], [5.325, 1.414, 22.67], [7.079, 1.387, 24.621], [7.202, 5.97, 19.272], [1.755, 3.593, 20.537], [5.328, 6.665, 22.672], [5.484, 4.472, 18.941], [5.326, 2.677, 24.251], [8.828, 4.146, 22.863], [8.834, 1.417, 22.668], [0.078, 5.262, 23.156], [1.831, 6.664, 22.672], [7.078, 0.011, 23.155], [0.236, 10.245, 20.998], [3.578, 3.83, 24.683], [1.925, 2.139, 18.909], [7.077, 5.262, 23.155], [3.578, 0.012, 23.161], [0.096, 4.706, 21.112], [8.674, 1.737, 14.8], [6.063, 9.762, 13.029], [4.776, 9.68, 18.917], [3.553, 10.178, 21.046], [1.831, 9.391, 22.864], [8.83, 7.929, 24.252], [7.008, 9.711, 21.008], [3.578, 6.637, 24.627], [0.078, 1.388, 24.627], [5.326, 4.144, 22.861], [3.319, 0.517, 17.211], [7.079, 9.078, 24.681], [5.474, 7.135, 19.444], [2.061, 4.79, 18.97], [2.445, 7.648, 18.771], [5.249, 1.909, 19.033], [0.304, 9.526, 14.093], [3.88, 5.694, 17.154], [7.021, 4.991, 21.078], [8.956, 6.421, 14.393], [2.34, 3.82, 14.453], [7.227, 3.906, 16.314], [6.564, 1.909, 13.162], [7.524, 0.262, 13.903], [5.69, 0.437, 15.602], [1.986, 7.87, 13.499], [8.065, 4.743, 12.093], [3.626, 4.93, 21.003], [8.815, 2.556, 16.406], [4.039, 1.324, 13.462], [0.095, 9.568, 12.169], [7.91, 6.954, 17.539], [9.726, 7.707, 11.921], [4.335, 7.808, 12.354], [6.965, 9.513, 17.473], [1.822, 8.656, 20.541], [8.511, 6.53, 12.645], [7.402, 1.669, 17.41], [1.805, 3.941, 16.724], [4.032, 0.99, 15.352], [8.418, 4.384, 18.891], [4.66, 8.141, 16.641]]}, "structure_after_r2SCAN": {"cell_angstrom": [10.5, 10.5, 30.0], "elements": "O O O O O O O O O Si O O Si Si O Si Si Si O O O O O O O Si O O O O O Si O O O O O O O O O O Si Si Si O Si O O O Si O O O Si Si O O Si Si Si O Si O Si Si O O Si O Si Si O Hf O O Hf Hf Hf O O Hf Hf O O O O Hf O O O O Hf Hf Hf Hf Hf O O O O Hf Hf O O O Hf O Hf O O O Hf Hf O O Hf O O Hf O Hf O O O Hf Hf O O O O O O Hf O O O O O O O O O O O O O O O O O Nb O O O O Nb O Nb O O O Ac Nb Nb O Ac Nb O O", "tags": "01101110110101000101001000100111001000011100110111111101000100000100111121112212122111121122111111222112222212221121222222121221111122122212111111111111111111111111111111", "positions_angstrom": [[2.528, 2.356, 7.855], [3.897, 6.258, 14.624], [9.871, 10.41, 10.586], [9.384, 2.866, 5.582], [4.543, 3.513, 12.648], [2.913, 5.451, 12.346], [1.677, 8.066, 16.17], [5.701, 1.542, 8.24], [4.247, 2.406, 16.234], [2.271, 8.818, 9.437], [9.777, 0.232, 5.852], [1.58, 8.839, 10.898], [1.121, 2.605, 8.629], [0.781, 2.142, 11.592], [4.651, 5.591, 5.312], [5.046, 5.304, 8.466], [5.757, 1.38, 6.627], [0.054, 0.032, 9.187], [10.267, 6.33, 7.668], [8.835, 9.969, 12.73], [6.161, 8.542, 7.97], [0.676, 4.146, 8.472], [9.848, 3.977, 16.087], [8.3, 8.687, 6.3], [2.06, 7.514, 8.453], [2.782, 2.344, 6.236], [5.28, 1.781, 10.873], [6.246, 7.569, 5.527], [6.214, 5.723, 7.435], [0.897, 0.809, 12.437], [1.508, 10.072, 8.666], [3.362, 6.735, 13.191], [2.756, 3.814, 5.548], [6.211, 10.37, 6.153], [7.574, 2.779, 10.038], [10.495, 1.789, 7.787], [9.468, 9.701, 8.306], [2.093, 6.323, 6.143], [4.251, 1.66, 6.014], [3.866, 9.07, 9.339], [0.985, 1.72, 9.953], [6.096, 8.624, 10.59], [6.706, 8.83, 6.473], [8.045, 3.649, 6.168], [4.911, 6.242, 15.888], [8.554, 6.956, 19.838], [3.29, 5.213, 6.131], [6.336, 5.817, 15.287], [9.829, 2.858, 11.49], [4.864, 6.634, 9.364], [5.234, 2.041, 12.523], [5.435, 3.991, 9.315], [6.984, 7.255, 12.588], [1.994, 3.155, 11.777], [1.117, 7.121, 7.182], [8.602, 3.722, 10.884], [1.428, 1.684, 5.587], [7.371, 4.934, 5.34], [9.78, 4.975, 8.434], [2.968, 3.908, 12.88], [6.162, 5.963, 5.829], [6.855, 2.518, 6.192], [9.676, 9.382, 6.736], [8.59, 4.231, 7.608], [10.389, 1.69, 6.156], [5.252, 8.22, 9.284], [3.717, 4.89, 7.661], [0.492, 8.458, 6.49], [5.842, 8.353, 12.172], [9.211, 4.962, 9.938], [5.989, 2.484, 9.603], [1.79, 8.672, 14.683], [3.887, 8.625, 24.614], [5.697, 2.868, 20.688], [10.622, 1.898, 20.238], [10.504, 1.47, 17.286], [2.138, 2.224, 24.184], [2.139, 7.473, 24.182], [8.184, 5.332, 15.84], [7.39, 6.184, 24.55], [3.738, 7.176, 20.868], [3.888, 4.809, 23.084], [5.639, 7.472, 24.182], [2.11, 9.54, 18.956], [7.928, 9.309, 15.235], [3.106, 9.63, 14.812], [7.451, 2.016, 20.74], [0.392, -0.441, 23.083], [0.6, 7.315, 20.546], [3.829, 1.985, 20.79], [0.386, 3.374, 24.608], [5.637, 8.939, 22.794], [3.81, 0.498, 19.348], [5.463, 8.31, 20.635], [4.009, 5.618, 19.244], [5.927, 2.618, 17.382], [0.479, 0.407, 19.038], [9.37, 9.619, 18.866], [0.389, 6.185, 24.55], [3.89, 0.934, 24.556], [2.139, 3.688, 22.792], [3.254, 8.571, 17.308], [9.27, 8.546, 20.591], [9.141, 8.943, 22.79], [2.141, 0.962, 22.602], [9.142, 6.214, 22.596], [9.138, 2.222, 24.177], [0.389, 8.626, 24.608], [9.086, 3.148, 20.637], [7.386, 3.373, 24.603], [5.635, 0.96, 22.596], [7.39, 0.933, 24.547], [7.529, 5.491, 19.161], [2.057, 3.146, 20.481], [5.638, 6.211, 22.599], [5.754, 4.043, 18.866], [5.637, 2.223, 24.177], [9.138, 3.691, 22.789], [9.144, 0.963, 22.594], [0.388, 4.808, 23.082], [2.141, 6.21, 22.599], [7.389, -0.443, 23.081], [0.535, 9.781, 20.928], [3.889, 3.376, 24.61], [2.198, 1.683, 18.877], [7.388, 4.808, 23.082], [3.889, -0.442, 23.088], [0.408, 4.254, 21.038], [8.786, 1.438, 14.856], [6.086, 9.643, 13.057], [5.035, 9.221, 18.863], [3.845, 9.715, 20.992], [2.141, 8.937, 22.79], [9.14, 7.475, 24.178], [7.32, 9.187, 20.911], [3.888, 6.183, 24.554], [0.389, 0.934, 24.554], [5.636, 3.69, 22.788], [3.604, 0.069, 17.14], [7.389, 8.624, 24.607], [5.823, 6.699, 19.408], [2.401, 4.346, 18.916], [2.761, 7.196, 18.699], [5.475, 1.5, 18.959], [0.479, 9.399, 14.085], [4.225, 5.317, 17.052], [7.351, 4.567, 20.994], [9.142, 6.253, 14.282], [2.382, 3.65, 14.338], [7.329, 3.573, 16.308], [6.69, 1.772, 13.144], [7.572, 0.076, 13.979], [5.93, 0.364, 15.555], [2.032, 7.593, 13.498], [8.056, 4.646, 12.089], [3.97, 4.481, 20.936], [8.985, 2.264, 16.479], [4.165, 1.168, 13.425], [0.102, 9.488, 12.197], [7.978, 6.466, 17.35], [9.839, 7.592, 11.842], [4.407, 7.655, 12.367], [7.237, 9.114, 17.517], [2.135, 8.194, 20.496], [8.616, 6.436, 12.571], [7.593, 1.351, 17.43], [1.931, 3.613, 16.652], [4.19, 0.689, 15.285], [8.759, 3.892, 18.822], [4.945, 7.773, 16.507]]}, "run_times": ["melt and quench of 2 cells with the learned potential PET-MAD, 64 runs (170 atoms): 3,037 to 6,193 s each on 4 vCPUs (AMD EPYC, Intel Xeon).", "r²SCAN relaxation, 128 runs (170 atoms): 350 to 2,711 s each on 16 vCPUs (AMD EPYC, Intel Xeon).", "HSE06 single point, 4 runs (170 atoms): 1,071 to 3,193 s each on 16 vCPUs (AMD EPYC, Intel Xeon)."]}